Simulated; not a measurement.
{"formula": "ScIrPtZn", "space_group": "Pmmm", "property": "optical response and colour of a metal", "method": {"name": "r²SCAN", "program": "dft", "known_error": "In our tests on 21 metals, its reflectance near 633 nm missed the measured one by 4 percentage points in the median, but by 19 to 28 in copper, TiN and AuAl₂, and in an earlier test by 38 in VN."}, "notes": ["The spectrum is that of independent particles, without local fields or spin–orbit coupling. The free electrons' damping isn't calculated, but taken as 0.1 eV. The transitions between bands are smeared by 0.1 eV, and their lifetimes, which would smooth peaks and dips, are left out.", "A reflectance is a flat surface's at normal incidence, and the colour is that of its mirror reflection in daylight. They and ε are means over polarisations. The film is free-standing and has that mean ε, and the sunlight is AM1.5G. The sphere is far smaller than the wavelength, and a value for a range is a mean over photon energy.", "The lowest plasmon is taken as the first energy at which ε₁ rises through zero with an ε₂ under 2, or under 5 if that zero is sharp. The strongest peak of energy loss can lie far higher. Over 8 eV ε₁ often grazes zero, so the plasmon can be many eV wide, and another zero could have counted. Its energy hasn't been tested against measurement."], "structure": {"cell": {"a": 3.556, "b": 4.098, "c": 4.175}, "sites": [["Sc", "1a", 0, 0, 0], ["Ir", "1f", 0.5, 0.5, 0], ["Pt", "1d", 0.5, 0, 0.5], ["Zn", "1g", 0, 0.5, 0.5]], "relaxed_in": "r²SCAN", "starting_structure": "a calculated one from the Alexandria database"}, "values": {"unscreened_plasma_energy_of_free_electrons_eV": 4.13, "least_unscreened_plasma_energy_over_polarisations_eV": 3.92, "polarisation_of_plasmon_and_onset": "along a", "lowest_plasmon_eV": 13.63, "interband_onset_eV": null, "reflectance_percent": {"450 nm": 57, "550 nm": 55, "633 nm": 60, "650 nm": 60}, "permittivity_at_633_nm": {"ε1": -1.2, "ε2": 27}, "interband_ε2": {"0.5 eV": 19, "0.75 eV": 20, "1 eV": 33, "1.25 eV": 49, "1.5 eV": 42, "2 eV": 26, "3 eV": 17, "5 eV": 9.2}, "plasmonic_quality_−ε1/ε2_at_633_nm": 0.04, "colour_CIELAB": {"L*": 80, "a*": 3, "b*": 0, "C*": 3}, "sunlight_absorbed_by_an_opaque_piece_percent": 41, "daylight_through_a_10_nm_film_percent": 18, "width_of_hyperbolic_range_eV": 0.0, "absorption_of_a_small_sphere_in_water_um2_per_um3": {"400 to 700 nm": 12, "700 to 1350 nm": 3.1}, "mean_interband_ε2_from_800_to_2500_nm": 34}, "ground_state": {"method": "r²SCAN", "program": "dft", "energy_above_hull_meV_per_atom": 0, "magnetic_order": "none"}, "notes_on_the_results": {"notes": ["The free electrons' plasma energy is 4.13 eV (4.4 along a, 4.1 along b and 3.9 along c). The plasmon is given for light polarised along a, where the crystal conducts best. That polarisation's ε₁ first rises through zero at 0.59 eV, but with an ε₂ of 19 that is too damped to count as a plasmon. The lowest zero that is sharp, or has little loss, is the plasmon at 13.63 eV.", "Up to 8 eV, the mean ε₂ of the transitions between bands has a local peak of 50 at 1.3 eV. For light polarised along a, the ε₂ of the transitions between bands is already over 1 at 0.3 eV, the lowest energy that is looked at, so no onset is given. A clear window, in which it stays under 1 just above the plasmon, is looked for only where the plasmon lies under 5 eV.", "At 633 nm, by axis, ε is −10 + 24i along a, 4.5 + 30i along b and 2.0 + 26i along c. Depending on the polarisation, it reflects 65% along a, 58% along b and 57% along c, a contrast of 9 points by the unrounded values.", "The absorption of a small sphere of it in water has no strong, clear peak between 0.5 and 5 eV, but rises to 56 μm² per μm³ by 5 eV. The sphere's plasmon needs ε₁ near −3.5 and a small ε₂.", "From 1.40 eV to 2.35 eV, ε₁ is negative for one polarisation and positive for another, and that is the widest of several such stretches. But to count as hyperbolic it has to be larger in size than ε₂ in both, and no such range is 0.05 eV wide. Within that stretch it comes nearest at 1.60 eV, where ε is −14 + 48i along a, 10 + 36i along b and 1.6 + 32i along c."]}, "run_times": {"this_property": ["r²SCAN single point with independent-particle optics (4 atoms, 972 k-points, 35 empty bands): 14 min on 4 vCPUs (AMD EPYC)."]}}